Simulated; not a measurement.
{"formula": "Ag2Ti4O9", "space_group": "C2/m", "property": "point defect", "of": {"defect": "F on O's site", "site": ["O", "4i", 0.4813, 0, 0.1366]}, "method": {"name": "HSE06 supercell at one k-point, with the atoms held where r²SCAN left them after a search in PBEsol, and corrected for its size", "program": "VASP 6.6.1, with our DFT code for the band gap and the permittivities, and pydefect 0.10.1 for the correction", "known_error": "Twenty donors' levels were 0.13 eV from measured ones on average, but the eight deeper than 0.1 eV were 0.3 off and the worst 1.2."}, "notes": ["Only the nearest neighbours are listed, so longer bonds may be left out.", "In such a compound of Ti, HSE06's gap may be too wide as well as too narrow, and the levels' depths err with it.", "The remaining notes are on the crystal's structure and ground state.", "r²SCAN puts Cu's and Ag's filled d levels too high, so such a compound's gap is typically 0.8 to 1.5 eV too narrow, and can close."], "caution": "Some of these results are doubtful; see the notes after them.", "values": {"host_band_gap_eV": 3.17, "stable_charges": [1, 0], "further_charges_may_be_stable": true, "transition_levels": [{"charges": "+1/0", "above_valence_band_eV": 2.52, "below_conduction_band_eV": 0.65}]}, "structure": {"cell": {"a": 17.57, "b": 3.721, "c": 12.132, "beta": 110.14}, "sites": [["Ag", "4i", 0.0187, 0, 0.3801], ["Ag", "4i", 0.0597, 0, 0.1585], ["Ti", "4i", 0.2564, 0, 0.8363], ["Ti", "4i", 0.3017, 0, 0.6086], ["Ti", "4i", 0.3454, 0, 0.3821], ["Ti", "4i", 0.3853, 0, 0.1445], ["O", "4i", 0.1439, 0, 0.8436], ["O", "4i", 0.1873, 0, 0.6332], ["O", "4i", 0.229, 0, 0.4209], ["O", "4i", 0.2709, 0, 0.2057], ["O", "4i", 0.3188, 0, 0.9817], ["O", "4i", 0.3437, 0, 0.7665], ["O", "4i", 0.3881, 0, 0.5509], ["O", "4i", 0.4306, 0, 0.3354], ["O", "4i", 0.4813, 0, 0.1366]], "relaxed_in": "r²SCAN", "starting_structure": "a calculated one from the Materials Cloud three-dimensional crystals database, as copied in the data set Massive Atomic Diversity"}, "ground_state": {"method": "r²SCAN", "program": "our DFT code", "energy_above_hull_meV_per_atom": 20, "magnetic_order": "none"}, "notes_on_the_results": {"notes": ["Charges from +1 to −1 were calculated, in a supercell of 90 atoms whose images lie 10.4 Å apart. There, at one mean-value k-point, away from Γ, VASP relaxed nine defect structures with PBEsol, and then, with r²SCAN, the best at each charge that the defect held. A relaxation stops, often at its first step in the second functional, once it is predicted to gain under 4 meV more in the first or 8 meV in the second, and that gain is counted. One that runs out of steps may have up to 50 meV left. The size correction (after Kumagai and Oba) uses a static permittivity of 14 to 24 by axis. Of three sites it is on the one that is lowest at a charge of +1, by 0.80 and 0.91 eV in PBEsol. Its other charges were started only there, and on another site its levels may differ. Of the nine sites that O has, only three were calculated.", "VASP then ran HSE06 on two of the defect's structures and on the perfect cell, with the atoms held. Those are the states that were stable in r²SCAN or might become so, and the hybrid hasn't tested any other charge. The valence-band top is the perfect cell's highest level, moved by r²SCAN's step from its k-point to the true top, and the gap of 3.2 eV is HSE06's by our DFT code.", "As the Fermi level rises through the gap, the defect's charge goes from +1 to 0. (+1/0) lies 2.52 eV above the valence-band top and 0.65 eV below the conduction-band bottom. No negative state was found to be stable in the gap (but no starting structure put a second electron into the first one's distortion).", "Counting from the valence-band top, the study from r²SCAN's energies, in the same gap, has (+1/0) at 2.60 eV. That study's energy at a charge of 0 isn't plain r²SCAN's, whose self-interaction tends to spread a carrier. The trapped electron's energy is taken from its orbital, as calculated in the same structure without that carrier.", "At a charge of +1, it has 1 Ti at 1.86 Å, where O had 1 Ti at 1.72 Å. At a charge of 0, with one unpaired electron and 77% of the atoms' spin on one Ti, it has 1 Ti at 1.94 Å and 1 Ag at 2.36 Å, where O had 1 Ti at 1.72 Å and 1 Ag at 2.28 Å.", "At a charge of 0, HSE06 leaves a force of 0.8 eV/Å, net of any in the perfect cell, on an atom, so that state might gain up to some tenths of an eV by relaxing. With self-interaction taken out, the study in r²SCAN traps an electron 0.57 eV from the conduction-band bottom, at a charge of 0. Methods can differ by half an eV or more on such a carrier, even on one structure."]}, "run_times": {"this_property": ["Our DFT code, r²SCAN single point (30 atoms, 36 k-points): 19 s on 4 vCPUs (Intel Xeon).", "Our DFT code, HSE06 single point with band energies (30 atoms, 36 k-points, bands at 2 k-points): 6.9 min on 16 vCPUs (Intel Xeon).", "Our DFT code, r²SCAN single point with band energies (30 atoms, 60 k-points, bands at 4 k-points): 11 s on 16 vCPUs (Intel Xeon).", "Our DFT code, r²SCAN DFPT Γ-point phonons, permittivity and Born charges with their ground state (30 atoms, 60 k-points, 80-point k-mesh for the field's response in a reduced basis): 2.3 h on 16 vCPUs (AMD EPYC).", "pydefect, finite-size charge corrections, 12 runs: 2 to 3 s each on 4 vCPUs, summing to 29 s.", "Its runs, timed or not, include those on the perfect crystal, and the semilocal search for the defect's structures."]}}